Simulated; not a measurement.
{"formula": "KMgAsI6", "space_group": "P312", "property": "orbital make-up of the electronic states", "method": {"name": "r²SCAN+rVV10, with Löwdin's projections of the states", "program": "our DFT code", "known_error": "In our tests on 61 crystals, our DFT code and VASP agreed within 0.05 eV on a centre and 1 point on a share nine times in ten, but another choice of orbitals often changes a share by 10 to 60% of itself, and typically moves a centre by 0.1 eV, or by 0.3 for an early metal's d and 0.7 for a metal's p."}, "notes": ["Our DFT code projects the states on free atoms' orbitals, made orthogonal by Löwdin's method, and our own script averages over energy, so counts and shares are approximate.", "A shell's centre is the mean energy of the middle 80% of its filled states, over all its element's atoms, and its marks are the means around their 10% and 90% points. Its count includes its share of the bonds, so a formally empty shell has one too.", "Energies are from the valence-band top, and states are counted down to −17 eV. A shell may have gaps between its marks, so its centre is a mean and needn't be a level. Weight in a distant band can pull a mark far out, and the centre too.", "The shares of the highest filled and the lowest empty state are means over any states that are degenerate with them. Those within 0.3 eV can differ, since a flatter band nearby can outweigh that state.", "The rest of the states lies in shells that aren't named, such as most elements' outer s, or in no orbital, as between the atoms. Most metals' empty p shells aren't projected on, so their neighbours' counts and shares take in part of that weight.", "These states are calculated without spin–orbit coupling, which would split I 5p.", "The remaining notes are on the crystal's structure and ground state.", "The gap of a halide in r²SCAN+rVV10 is typically 25 to 35% too narrow, by our tests.", "With spin–orbit coupling a gap in r²SCAN+rVV10 is usually too narrow, so it needn't be nearer the real one than the gap without."], "structure": {"cell": {"a": 7.435, "c": 7.468}, "sites": [["K", "1a", 0, 0, 0], ["Mg", "1d", "1/3", "2/3", 0.5], ["As", "1f", "2/3", "1/3", 0.5], ["I", "6l", 0.3698, 0.003, 0.7236]], "relaxed_in": "r²SCAN+rVV10", "starting_structure": "a calculated one from the Alexandria database"}, "values": {"filled_shells": {"K 3p": {"electrons_per_atom": 6.0, "centre_eV": -12.81, "lower_mark_eV": -12.9, "upper_mark_eV": -12.6}, "As 4s": {"electrons_per_atom": 2.0, "centre_eV": -9.79, "lower_mark_eV": -12.9, "upper_mark_eV": -2.1}, "As 4p": {"electrons_per_atom": 2.7, "centre_eV": null, "lower_mark_eV": null, "upper_mark_eV": -2.3}, "I 5p": {"electrons_per_atom": 5.4, "centre_eV": -1.26, "lower_mark_eV": -3.3, "upper_mark_eV": -0.2}}, "shares_within_0.3_eV_of_the_valence_band_top_percent": {"I 5p": 95, "As 4s": 4, "the rest": 1}, "shares_within_0.3_eV_of_the_conduction_band_bottom_percent": {"As 4p": 51, "I 5p": 39, "the rest": 11}, "shares_of_the_highest_filled_state_percent": {"I 5p": 92, "As 4s": 7, "the rest": 1}, "shares_of_the_lowest_empty_state_percent": {"As 4p": 52, "I 5p": 38, "the rest": 11}}, "ground_state": {"method": "r²SCAN+rVV10", "program": "our DFT code", "energy_above_hull_meV_per_atom": 41, "magnetic_order": "none"}, "notes_on_the_results": {"notes": ["Part of As 4p lies far down, among the s bands, which pull its lower mark down to −9.2 eV, and can pull its centre too, which comes out at −3.72 eV, so neither is given as a value.", "The highest energy at which K 3p holds most of the states is −12.66 eV, with no empty range between that and the next filled states."]}, "run_times": {"this_property": ["Our DFT code, r²SCAN+rVV10 single point with density of states (9 atoms, 4×4×4 k-mesh, 648-point k-mesh for the density of states): 52 s on 16 vCPUs (Intel Xeon)."]}}